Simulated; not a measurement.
{"material": "TiMn₂ on Ge(001)", "family": "metallic compounds on silicon and germanium", "design": {"semiconductor": "Ge", "face": "(001)", "contact": "TiMn2"}, "method": "Our DFT code. The contact is strained by up to 7% to fit the semiconductor's face, in up to eight orientations. For each, the learned potential PET-MAD searches where the two crystals end and how their outer atoms lie. Cells are ranked by its interface energy plus its energy for straining 1 nm of the contact. The lowest four, of those within 0.4 J/m² of the lowest, are relaxed in r²SCAN with PAW at 480 eV. Each alternates semiconductor and contact, with no vacuum and two interfaces, which are searched separately. Unless the face is polar, its barrier is the mean of the two. The electrostatic potential in the semiconductor's middle places the bulk's HSE06 band edges against r²SCAN's Fermi level, and the result is the mean over the cells. A cell's k-mesh is shifted to leave out the zone's centre and its other high-symmetry points, so that r²SCAN's narrow gap holds the Fermi level back less. VASP supplied the edges' small steps from the k-mesh to the true extrema, and the valence edge's rise by spin–orbit coupling.", "check_against_measurements": {"summary": "This method failed its comparison with measurements on such contacts. Against published barriers of 12 compound contacts on Si and Ge, half of them sputtered nitrides and most with one reading, it was 0.30 eV off (root mean square). The difference between two contacts was 0.36 eV off, which is worse than the 0.26 eV of predicting none, and had the right sign in only 7 of 18 pairs that differ by 0.2 eV or more. Three of the nitrides, including the worst miss, had an amorphous layer at the interface, which the calculation lacks, but it fails without them too. SiGe and interface energies are unchecked. So these values are this method's, and aren't known to be a real contact's.", "properties": {}}, "known_limit": "In the comparison with measurements, six of the seven contacts on Ge whose electron barriers were calculated under 0.35 eV measure 0.49 to 0.60 eV. So a low calculated electron barrier on Ge, or a high one for holes, is probably not a real contact's.", "no_result": "1 of its 1 cells gave no result, as their electrons didn't reach self-consistency, their distances or energies were impossible, or their runs were lost.", "run_times": ["structure search with the learned potential PET-MAD (196 atoms): 1,675 s on 16 vCPUs (AMD EPYC)."]}